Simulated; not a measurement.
{"material": "amorphous In₈Ga₅Te₈₇", "nominal_atomic_percent": {"Ga": 5.0, "In": 8.0, "Te": 87.0}, "how_its_cells_were_made": "A learned potential (a NEP) cooled 6 melts of about 100 atoms (starting temperature 1200 K) at 0.7 K/ps, under 0.3 GPa, and another, PET-MAD, annealed them. VASP, in r²SCAN+rVV10 without spin, then relaxed each glass's atoms and volume at 0 K. The melts were cooled under a load, which was chosen to bring six trial glasses near their measured densities. So fast a quench leaves more disorder than a real glass has, and the composition may really crystallise or unmix.", "cell": "Number 2 of 6. One cell's values scatter about the glass's.", "atoms_in_the_cell": {"Ga": 5, "In": 7, "Te": 86}, "structure": {"method": "A learned potential's quench, last relaxed in r²SCAN+rVV10 by our DFT code.", "cubic_cell_side_angstrom": 15.187, "positions_angstrom": {"Ga": [[0.11, 14.55, 5.34], [8.78, 5.75, 7.78], [3.71, 0.1, 5.87], [2.98, 12.05, 10.5], [0.27, 4.34, 14.51]], "In": [[13.8, 1.33, 12.15], [1.34, 2.0, 2.61], [11.2, 13.61, 4.06], [6.94, 2.38, 6.2], [9.31, 5.2, 4.02], [14.95, 5.11, 10.42], [3.16, 11.75, 14.11]], "Te": [[6.51, 9.95, 11.11], [12.48, 1.16, 7.77], [6.9, 2.42, 1.79], [1.81, 12.38, 8.16], [8.63, 11.93, 12.53], [10.47, 6.64, 6.05], [9.05, 3.1, 7.96], [5.41, 8.55, 3.5], [5.44, 12.0, 9.5], [1.13, 4.85, 1.87], [13.67, 5.09, 3.16], [8.17, 0.01, 9.99], [10.38, 15.15, 6.28], [9.21, 6.69, 10.18], [0.87, 2.52, 10.93], [14.91, 6.38, 12.99], [6.88, 11.42, 1.16], [3.73, 12.1, 1.6], [4.57, 9.35, 13.47], [7.24, 9.74, 7.08], [0.65, 10.32, 13.71], [6.28, 14.82, 6.09], [11.83, 9.36, 7.97], [8.73, 1.33, 3.73], [10.7, 7.93, 13.94], [7.1, 5.81, 13.45], [7.39, 2.67, 10.41], [6.5, 4.83, 4.72], [5.67, 5.69, 11.11], [10.3, 14.16, 1.36], [11.43, 3.72, 15.05], [2.75, 13.86, 12.36], [2.54, 8.34, 0.16], [8.72, 12.1, 7.26], [12.83, 7.17, 1.55], [3.18, 0.65, 8.36], [9.36, 11.5, 4.52], [6.61, 13.1, 13.98], [12.59, 5.21, 8.9], [14.27, 1.37, 4.08], [6.79, 13.43, 3.33], [2.51, 3.37, 13.34], [2.13, 9.61, 11.07], [0.18, 6.52, 6.12], [4.53, 3.1, 8.16], [13.05, 8.43, 10.39], [8.15, 2.17, 14.51], [14.72, 13.21, 1.88], [3.99, 4.2, 0.78], [1.13, 9.16, 2.85], [13.57, 3.56, 6.89], [4.87, 6.87, 1.1], [4.82, 14.72, 1.67], [2.34, 13.51, 4.64], [9.76, 11.24, 1.32], [5.07, 10.85, 5.46], [15.17, 10.49, 9.33], [2.71, 4.07, 6.28], [14.35, 10.59, 1.05], [8.99, 8.58, 2.59], [14.85, 14.51, 7.96], [11.85, 9.9, 12.4], [6.26, 6.2, 7.1], [11.66, 13.36, 10.43], [7.93, 8.46, 13.68], [8.93, 6.14, 1.37], [11.8, 8.78, 3.48], [5.86, 1.83, 12.93], [5.76, 14.5, 11.3], [13.75, 12.46, 4.47], [12.99, 12.14, 7.82], [3.03, 5.94, 12.04], [1.83, 0.83, 0.15], [3.21, 9.29, 6.78], [12.37, 13.79, 14.58], [10.92, 3.0, 3.41], [3.65, 2.26, 4.27], [14.08, 13.69, 11.76], [1.62, 6.41, 8.59], [9.2, 9.35, 9.37], [3.06, 7.49, 4.58], [13.9, 2.22, 14.92], [11.27, 4.57, 12.42], [10.2, 14.36, 12.8], [14.58, 9.08, 5.33], [11.27, 2.08, 11.27]]}}, "density": {"method": "The volume that VASP's r²SCAN+rVV10 gave after the learned potential's quench.", "known_error": "It was about 4% under the measured density in 32 chalcogenide glasses and films.", "g_per_cm3": 5.75}, "thermal_conductivity": {"method": "Calculated by the harmonic theory of Allen and Feldman, in r²SCAN+rVV10 without spin, by our plane-wave PAW DFT code. That relaxed the cell's atoms again at its volume, to 0.003 eV/Å, and found its force constants by perturbation theory, at 420 eV and Γ. They were interpolated to 4×4×4 wavevectors. The long-ranged forces of the Born charges are left out in this cell, where the filled and empty levels at that k-point, which may be a defect's, lie within 0.5 eV, and the levels there are smeared by 0.05 eV. A mode's diffusivity sums its couplings to the others by the heat flux, and we gave that sum's delta function a Gaussian's standard deviation of 0.27 meV, which is four spacings of the lower half of the modes. The modes have Bose–Einstein statistics, and the structure is frozen at every temperature. Anharmonicity, the long free paths of sound waves, any electrons' heat and a film's interfaces are left out.", "known_error": "It usually reads low, and it failed its check on changes. For about 35 chalcogenide glasses and films at room temperature, it gave a median of about 0.75 of the measured value, and 0.6 to 1.15 for eight in ten. Most bulk selenides read about 0.7, as did Ge₂Sb₂Te₅, the best-measured film, while one laboratory's films and two Te-rich glasses mostly read high. It followed the changes among bulk Ge–Ga–Se glasses, but among like tellurides it did worse than assuming none. Other temperatures are unchecked, and many such glasses soften or crystallise below 600 K.", "at_300_k_w_per_m_k": 0.13, "along_x_y_and_z_at_300_k_w_per_m_k": [0.142, 0.115, 0.133], "by_temperature_w_per_m_k": {"100 K": 0.124, "150 K": 0.128, "200 K": 0.129, "250 K": 0.13, "300 K": 0.13, "400 K": 0.131, "500 K": 0.131, "600 K": 0.131}}, "run_times": ["r²SCAN+rVV10 relaxation, perturbation theory and Allen–Feldman sums in our DFT code (98 atoms): 4,493 s on 16 vCPUs (AMD EPYC)."]}